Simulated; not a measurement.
{"series": "The ions of Ta(O)X, in the gas", "what_changes": "the ligand X", "about": "These values are gathered from the members' own records, and the series may have further members that aren't given here. A pair of members is compared in the methods that have both. The methods disagree on it if two put it in opposite orders, each by more than any stated margin, and it's otherwise too close to tell if one is within that margin. Signs are counted likewise. A percentage is null where the mean size is within the margin. Agreement between methods doesn't show that they're right.", "quantities": [{"quantity": "the vertical ionisation energy, in eV", "methods_and_checks": ["Single points in PySCF, in a triple-zeta basis with diffuse functions (quadruple zeta for CCSD(T)), on ωB97X-D3(BJ) structures, with a shared spin–orbit shift and, unless the value is vertical, zero-point energy. A member may never have been made. The check that follows covers only the members that are marked as within it. On 24 measured vertical ionisation energies of transition metals' compounds (d⁰ and d¹⁰ halides and oxides, metallocenes and two carbonyls), ωB97M-V is off by a mean of 0.22 eV (2.3%), which passes the limit of 5% that was set beforehand, as do its trends."], "members": [{"member": "Ta(O)H (X = H)", "note": "The singlet of Ta(O)H lies too close to its triplet to be sure of its spin.", "ωB97M-V": 7.85, "PBE0-D3(BJ)": 7.94, "r²SCAN-D4": 7.95, "B2GP-PLYP-D3(BJ)": 7.69, "CCSD(T)": 7.7}, {"member": "Ta(O)Me (X = Me)", "note": "In ωB97M-V, Ta(O)Me is a mixture of spins (⟨S²⟩ is 0.50, against 0.00 for a pure singlet), and no energy is corrected for that.", "ωB97M-V": 7.47, "PBE0-D3(BJ)": 7.39, "r²SCAN-D4": 7.4, "B2GP-PLYP-D3(BJ)": 7.26, "CCSD(T)": 7.38}, {"member": "TaOF (X = F)", "note": "In ωB97M-V, TaOF is a mixture of spins (⟨S²⟩ is 0.41, against 0.00 for a pure singlet), and no energy is corrected for that.", "ωB97M-V": 8.34, "PBE0-D3(BJ)": 8.26, "r²SCAN-D4": 8.21, "B2GP-PLYP-D3(BJ)": 8.13, "CCSD(T)": 8.24}, {"member": "TaOCl (X = Cl)", "note": "The methods disagree on the spin of TaOCl: the triplet is lower in PBE0-D3(BJ), by up to 0.03 eV. The relaxed TaOCl is taken as the singlet in every method. In ωB97M-V, TaOCl is a mixture of spins (⟨S²⟩ is 0.64, against 0.00 for a pure singlet), and no energy is corrected for that. Its own record has more doubts.", "ωB97M-V": 8.07, "PBE0-D3(BJ)": 8.0, "r²SCAN-D4": 7.98, "B2GP-PLYP-D3(BJ)": 7.88, "CCSD(T)": 7.95}, {"member": "TaOBr (X = Br)", "note": "The methods disagree on the spin of TaOBr: the singlet is lower in ωB97M-V, by up to 0.04 eV. The relaxed TaOBr is taken as the triplet in every method.", "ωB97M-V": 8.11, "PBE0-D3(BJ)": 8.12, "r²SCAN-D4": 8.09, "B2GP-PLYP-D3(BJ)": 7.95, "CCSD(T)": 7.98}, {"member": "TaOI (X = I)", "note": "The singlet of TaOI lies too close to its triplet to be sure of its spin.", "ωB97M-V": 7.9, "PBE0-D3(BJ)": 7.88, "r²SCAN-D4": 7.84, "B2GP-PLYP-D3(BJ)": 7.7, "CCSD(T)": 7.72}, {"member": "TaO(NH2) (X = NH2, amido)", "note": "In ωB97M-V, TaO(NH2) is a mixture of spins (⟨S²⟩ is 0.21, against 0.00 for a pure singlet), and no energy is corrected for that.", "ωB97M-V": 7.37, "PBE0-D3(BJ)": 7.22, "r²SCAN-D4": 7.15, "B2GP-PLYP-D3(BJ)": 7.11, "CCSD(T)": 7.33}, {"member": "TaO(OH) (X = OH, hydroxo)", "note": "In ωB97M-V, TaO(OH) is a mixture of spins (⟨S²⟩ is 0.28, against 0.00 for a pure singlet), and no energy is corrected for that.", "ωB97M-V": 7.77, "PBE0-D3(BJ)": 7.64, "r²SCAN-D4": 7.58, "B2GP-PLYP-D3(BJ)": 7.52, "CCSD(T)": 7.7}, {"member": "TaO(OMe) (X = OMe, methoxo)", "note": "In ωB97M-V, TaO(OMe) is a mixture of spins (⟨S²⟩ is 0.18, against 0.00 for a pure singlet), and no energy is corrected for that.", "ωB97M-V": 7.48, "PBE0-D3(BJ)": 7.31, "r²SCAN-D4": 7.23, "B2GP-PLYP-D3(BJ)": 7.18, "CCSD(T)": 7.42}], "agreement": {"margin": 0.05, "all methods": {"on_each_member's_sign": {"agree": 9, "disagree": 0}, "on_each_pair's_order": {"agree": 29, "disagree": 0, "too_close_to_tell": 7}}, "PBE0-D3(BJ) against ωB97M-V": {"on_each_member's_sign": {"agree": 9, "disagree": 0}, "on_each_pair's_order": {"agree": 33, "disagree": 0, "too_close_to_tell": 3}, "mean_difference": -0.0667, "mean_absolute_difference_as_percent_of_the_mean_size": 1.1, "mean_absolute_difference_in_changes_between_members_as_percent_of_their_mean_size": 24.6}, "r²SCAN-D4 against ωB97M-V": {"on_each_member's_sign": {"agree": 9, "disagree": 0}, "on_each_pair's_order": {"agree": 32, "disagree": 0, "too_close_to_tell": 4}, "mean_difference": -0.103, "mean_absolute_difference_as_percent_of_the_mean_size": 1.6, "mean_absolute_difference_in_changes_between_members_as_percent_of_their_mean_size": 32.6}, "B2GP-PLYP-D3(BJ) against ωB97M-V": {"on_each_member's_sign": {"agree": 9, "disagree": 0}, "on_each_pair's_order": {"agree": 33, "disagree": 0, "too_close_to_tell": 3}, "mean_difference": -0.216, "mean_absolute_difference_as_percent_of_the_mean_size": 2.8, "mean_absolute_difference_in_changes_between_members_as_percent_of_their_mean_size": 13.9}, "CCSD(T) against ωB97M-V": {"on_each_member's_sign": {"agree": 9, "disagree": 0}, "on_each_pair's_order": {"agree": 30, "disagree": 0, "too_close_to_tell": 6}, "mean_difference": -0.104, "mean_absolute_difference_as_percent_of_the_mean_size": 1.3, "mean_absolute_difference_in_changes_between_members_as_percent_of_their_mean_size": 13.8}}}, {"quantity": "the adiabatic ionisation energy, in eV", "methods_and_checks": ["Single points in PySCF, in a triple-zeta basis with diffuse functions (quadruple zeta for CCSD(T)), on ωB97X-D3(BJ) structures, with a shared spin–orbit shift and, unless the value is vertical, zero-point energy. A member may never have been made. Each ion has the lowest form that any start reached. Other isomers weren't searched for, and may lie lower. The check that follows covers only the members that are marked as within it. On 23 measured adiabatic ionisation energies of transition metals' compounds (small oxides, carbonyls, Cp compounds and three monofluorides), ωB97M-V is off by a mean of 0.22 eV (2.9%), which passes the limit of 5% that was set beforehand, as do its trends."], "members": [{"member": "Ta(O)H (X = H)", "note": "The singlet of Ta(O)H lies too close to its triplet to be sure of its spin. The quartet of Ta(O)H⁺ lies too close to its doublet to be sure of its spin.", "ωB97M-V": 7.74, "PBE0-D3(BJ)": 7.82, "r²SCAN-D4": 7.84, "B2GP-PLYP-D3(BJ)": 7.61, "CCSD(T)": 7.64}, {"member": "Ta(O)Me (X = Me)", "note": "In ωB97M-V, Ta(O)Me is a mixture of spins (⟨S²⟩ is 0.50, against 0.00 for a pure singlet), and no energy is corrected for that.", "ωB97M-V": 7.37, "PBE0-D3(BJ)": 7.27, "r²SCAN-D4": 7.28, "B2GP-PLYP-D3(BJ)": 7.18, "CCSD(T)": 7.31}, {"member": "TaOF (X = F)", "note": "In ωB97M-V, TaOF is a mixture of spins (⟨S²⟩ is 0.41, against 0.00 for a pure singlet), and no energy is corrected for that.", "ωB97M-V": 8.23, "PBE0-D3(BJ)": 8.12, "r²SCAN-D4": 8.09, "B2GP-PLYP-D3(BJ)": 8.04, "CCSD(T)": 8.17}, {"member": "TaOCl (X = Cl)", "note": "The methods disagree on the spin of TaOCl: the triplet is lower in PBE0-D3(BJ), by up to 0.03 eV. The relaxed TaOCl is taken as the singlet in every method. In ωB97M-V, TaOCl is a mixture of spins (⟨S²⟩ is 0.64, against 0.00 for a pure singlet), and no energy is corrected for that. Its own record has more doubts.", "ωB97M-V": 7.93, "PBE0-D3(BJ)": 7.83, "r²SCAN-D4": 7.83, "B2GP-PLYP-D3(BJ)": 7.76, "CCSD(T)": 7.85}, {"member": "TaOBr (X = Br)", "note": "The methods disagree on the spin of TaOBr: the singlet is lower in ωB97M-V, by up to 0.04 eV. The relaxed TaOBr is taken as the triplet in every method.", "ωB97M-V": 7.86, "PBE0-D3(BJ)": 7.85, "r²SCAN-D4": 7.83, "B2GP-PLYP-D3(BJ)": 7.72, "CCSD(T)": 7.78}, {"member": "TaOI (X = I)", "note": "The singlet of TaOI lies too close to its triplet to be sure of its spin.", "ωB97M-V": 7.74, "PBE0-D3(BJ)": 7.7, "r²SCAN-D4": 7.68, "B2GP-PLYP-D3(BJ)": 7.55, "CCSD(T)": 7.61}, {"member": "TaO(NH2) (X = NH2, amido)", "note": "In ωB97M-V, TaO(NH2) is a mixture of spins (⟨S²⟩ is 0.21, against 0.00 for a pure singlet), and no energy is corrected for that.", "ωB97M-V": 7.28, "PBE0-D3(BJ)": 7.11, "r²SCAN-D4": 7.06, "B2GP-PLYP-D3(BJ)": 7.05, "CCSD(T)": 7.28}, {"member": "TaO(OH) (X = OH, hydroxo)", "note": "In ωB97M-V, TaO(OH) is a mixture of spins (⟨S²⟩ is 0.28, against 0.00 for a pure singlet), and no energy is corrected for that.", "ωB97M-V": 7.65, "PBE0-D3(BJ)": 7.51, "r²SCAN-D4": 7.46, "B2GP-PLYP-D3(BJ)": 7.43, "CCSD(T)": 7.63}, {"member": "TaO(OMe) (X = OMe, methoxo)", "note": "In ωB97M-V, TaO(OMe) is a mixture of spins (⟨S²⟩ is 0.18, against 0.00 for a pure singlet), and no energy is corrected for that.", "ωB97M-V": 7.35, "PBE0-D3(BJ)": 7.18, "r²SCAN-D4": 7.11, "B2GP-PLYP-D3(BJ)": 7.09, "CCSD(T)": 7.34}], "agreement": {"margin": 0.05, "all methods": {"on_each_member's_sign": {"agree": 9, "disagree": 0}, "on_each_pair's_order": {"agree": 27, "disagree": 0, "too_close_to_tell": 9}}, "PBE0-D3(BJ) against ωB97M-V": {"on_each_member's_sign": {"agree": 9, "disagree": 0}, "on_each_pair's_order": {"agree": 31, "disagree": 0, "too_close_to_tell": 5}, "mean_difference": -0.0844, "mean_absolute_difference_as_percent_of_the_mean_size": 1.3, "mean_absolute_difference_in_changes_between_members_as_percent_of_their_mean_size": 25.6}, "r²SCAN-D4 against ωB97M-V": {"on_each_member's_sign": {"agree": 9, "disagree": 0}, "on_each_pair's_order": {"agree": 30, "disagree": 0, "too_close_to_tell": 6}, "mean_difference": -0.108, "mean_absolute_difference_as_percent_of_the_mean_size": 1.7, "mean_absolute_difference_in_changes_between_members_as_percent_of_their_mean_size": 33.9}, "B2GP-PLYP-D3(BJ) against ωB97M-V": {"on_each_member's_sign": {"agree": 9, "disagree": 0}, "on_each_pair's_order": {"agree": 32, "disagree": 0, "too_close_to_tell": 4}, "mean_difference": -0.191, "mean_absolute_difference_as_percent_of_the_mean_size": 2.5, "mean_absolute_difference_in_changes_between_members_as_percent_of_their_mean_size": 13.5}, "CCSD(T) against ωB97M-V": {"on_each_member's_sign": {"agree": 9, "disagree": 0}, "on_each_pair's_order": {"agree": 31, "disagree": 0, "too_close_to_tell": 5}, "mean_difference": -0.06, "mean_absolute_difference_as_percent_of_the_mean_size": 0.8, "mean_absolute_difference_in_changes_between_members_as_percent_of_their_mean_size": 14.1}}}, {"quantity": "the adiabatic electron affinity, in eV", "methods_and_checks": ["Single points in PySCF, in a triple-zeta basis with diffuse functions (quadruple zeta for CCSD(T)), on ωB97X-D3(BJ) structures, with a shared spin–orbit shift and, unless the value is vertical, zero-point energy. A member may never have been made. Each ion has the lowest form that any start reached. Other isomers weren't searched for, and may lie lower. The check that follows covers only the members that are marked as within it. On 36 measured adiabatic electron affinities of transition metals' compounds (mostly oxides and carbonyls, with only two halides), ωB97M-V is off by a mean of 0.20 eV (9.8%), which passes the limit of 12% that was set beforehand, as do its trends."], "members": [{"member": "Ta(O)H (X = H)", "note": "The singlet of Ta(O)H lies too close to its triplet to be sure of its spin. In the reference determinant of CCSD(T), Ta(O)H⁻ is a mixture of spins (⟨S²⟩ is 1.00, against 0.75 for a pure doublet), which makes CCSD(T) and B2GP-PLYP-D3(BJ) less sure.", "ωB97M-V": 1.37, "PBE0-D3(BJ)": 1.22, "r²SCAN-D4": 1.19, "B2GP-PLYP-D3(BJ)": 1.21, "CCSD(T)": 1.49}, {"member": "Ta(O)Me (X = Me)", "note": "In ωB97M-V, Ta(O)Me is a mixture of spins (⟨S²⟩ is 0.50, against 0.00 for a pure singlet), and no energy is corrected for that.", "ωB97M-V": 1.25, "PBE0-D3(BJ)": 1.17, "r²SCAN-D4": 1.15, "B2GP-PLYP-D3(BJ)": 1.22, "CCSD(T)": 1.34}, {"member": "TaOF (X = F)", "note": "In ωB97M-V, TaOF is a mixture of spins (⟨S²⟩ is 0.41, against 0.00 for a pure singlet), and no energy is corrected for that.", "ωB97M-V": 1.67, "PBE0-D3(BJ)": 1.59, "r²SCAN-D4": 1.56, "B2GP-PLYP-D3(BJ)": 1.65, "CCSD(T)": 1.69}, {"member": "TaOCl (X = Cl)", "note": "The methods disagree on the spin of TaOCl: the triplet is lower in PBE0-D3(BJ), by up to 0.03 eV. The relaxed TaOCl is taken as the singlet in every method. In ωB97M-V, TaOCl is a mixture of spins (⟨S²⟩ is 0.64, against 0.00 for a pure singlet), and no energy is corrected for that. Its own record has more doubts.", "ωB97M-V": 1.77, "PBE0-D3(BJ)": 1.65, "r²SCAN-D4": 1.65, "B2GP-PLYP-D3(BJ)": 1.72, "CCSD(T)": 1.81}, {"member": "TaOBr (X = Br)", "note": "The methods disagree on the spin of TaOBr: the singlet is lower in ωB97M-V, by up to 0.04 eV. The relaxed TaOBr is taken as the triplet in every method.", "ωB97M-V": 1.96, "PBE0-D3(BJ)": 1.75, "r²SCAN-D4": 1.77, "B2GP-PLYP-D3(BJ)": 1.86, "CCSD(T)": 2.02}, {"member": "TaOI (X = I)", "note": "The singlet of TaOI lies too close to its triplet to be sure of its spin.", "ωB97M-V": 2.0, "PBE0-D3(BJ)": 1.78, "r²SCAN-D4": 1.83, "B2GP-PLYP-D3(BJ)": 1.88, "CCSD(T)": 2.05}, {"member": "TaO(NH2) (X = NH2, amido)", "note": "In ωB97M-V, TaO(NH2) is a mixture of spins (⟨S²⟩ is 0.21, against 0.00 for a pure singlet), and no energy is corrected for that.", "ωB97M-V": 1.0, "PBE0-D3(BJ)": 0.95, "r²SCAN-D4": 0.95, "B2GP-PLYP-D3(BJ)": 1.01, "CCSD(T)": 1.0}, {"member": "TaO(OH) (X = OH, hydroxo)", "note": "In ωB97M-V, TaO(OH) is a mixture of spins (⟨S²⟩ is 0.28, against 0.00 for a pure singlet), and no energy is corrected for that.", "ωB97M-V": 1.2, "PBE0-D3(BJ)": 1.13, "r²SCAN-D4": 1.14, "B2GP-PLYP-D3(BJ)": 1.2, "CCSD(T)": 1.2}, {"member": "TaO(OMe) (X = OMe, methoxo)", "note": "In ωB97M-V, TaO(OMe) is a mixture of spins (⟨S²⟩ is 0.18, against 0.00 for a pure singlet), and no energy is corrected for that.", "ωB97M-V": 1.08, "PBE0-D3(BJ)": 1.03, "r²SCAN-D4": 1.04, "B2GP-PLYP-D3(BJ)": 1.06, "CCSD(T)": 1.04}], "agreement": {"margin": 0.05, "all methods": {"on_each_member's_sign": {"agree": 9, "disagree": 0}, "on_each_pair's_order": {"agree": 31, "disagree": 0, "too_close_to_tell": 5}}, "PBE0-D3(BJ) against ωB97M-V": {"on_each_member's_sign": {"agree": 9, "disagree": 0}, "on_each_pair's_order": {"agree": 33, "disagree": 0, "too_close_to_tell": 3}, "mean_difference": -0.114, "mean_absolute_difference_as_percent_of_the_mean_size": 7.7, "mean_absolute_difference_in_changes_between_members_as_percent_of_their_mean_size": 16.6}, "r²SCAN-D4 against ωB97M-V": {"on_each_member's_sign": {"agree": 9, "disagree": 0}, "on_each_pair's_order": {"agree": 32, "disagree": 0, "too_close_to_tell": 4}, "mean_difference": -0.113, "mean_absolute_difference_as_percent_of_the_mean_size": 7.7, "mean_absolute_difference_in_changes_between_members_as_percent_of_their_mean_size": 15.0}, "B2GP-PLYP-D3(BJ) against ωB97M-V": {"on_each_member's_sign": {"agree": 9, "disagree": 0}, "on_each_pair's_order": {"agree": 31, "disagree": 0, "too_close_to_tell": 5}, "mean_difference": -0.0544, "mean_absolute_difference_as_percent_of_the_mean_size": 3.8, "mean_absolute_difference_in_changes_between_members_as_percent_of_their_mean_size": 15.0}, "CCSD(T) against ωB97M-V": {"on_each_member's_sign": {"agree": 9, "disagree": 0}, "on_each_pair's_order": {"agree": 33, "disagree": 0, "too_close_to_tell": 3}, "mean_difference": 0.0378, "mean_absolute_difference_as_percent_of_the_mean_size": 3.2, "mean_absolute_difference_in_changes_between_members_as_percent_of_their_mean_size": 12.9}}}, {"quantity": "the peak of the total cross section for ionisation by electrons, in Å²", "methods_and_checks": ["The binary-encounter-Bethe (BEB) model, on PySCF's Hartree–Fock orbitals with its threshold moved to DFT's ionisation energy, or on G₀W₀'s levels from ωB97X-D3(BJ). Both have core potentials beyond Ne. On 1 measured peak cross section of a transition metal's compound, BEB on Hartree–Fock's levels is off by 0.30 Å² (2.0%), but that is too few to judge."], "members": [{"member": "Ta(O)H (X = H)", "note": "The singlet of Ta(O)H lies too close to its triplet to be sure of its spin.", "BEB on Hartree–Fock's levels": 7.05, "BEB on G₀W₀'s levels": 7.88}, {"member": "Ta(O)Me (X = Me)", "note": "In ωB97M-V, Ta(O)Me is a mixture of spins (⟨S²⟩ is 0.50, against 0.00 for a pure singlet), and no energy is corrected for that.", "BEB on Hartree–Fock's levels": 9.63, "BEB on G₀W₀'s levels": 10.7}, {"member": "TaOF (X = F)", "note": "In ωB97M-V, TaOF is a mixture of spins (⟨S²⟩ is 0.41, against 0.00 for a pure singlet), and no energy is corrected for that.", "BEB on Hartree–Fock's levels": 6.85, "BEB on G₀W₀'s levels": 7.74}, {"member": "TaOCl (X = Cl)", "note": "The methods disagree on the spin of TaOCl: the triplet is lower in PBE0-D3(BJ), by up to 0.03 eV. The relaxed TaOCl is taken as the singlet in every method. In ωB97M-V, TaOCl is a mixture of spins (⟨S²⟩ is 0.64, against 0.00 for a pure singlet), and no energy is corrected for that. Its own record has more doubts.", "BEB on Hartree–Fock's levels": 9.14, "BEB on G₀W₀'s levels": 10.1}, {"member": "TaOBr (X = Br)", "note": "The methods disagree on the spin of TaOBr: the singlet is lower in ωB97M-V, by up to 0.04 eV. The relaxed TaOBr is taken as the triplet in every method.", "BEB on Hartree–Fock's levels": 9.88, "BEB on G₀W₀'s levels": 11.1}, {"member": "TaOI (X = I)", "note": "The singlet of TaOI lies too close to its triplet to be sure of its spin.", "BEB on Hartree–Fock's levels": 11.1, "BEB on G₀W₀'s levels": 12.4}, {"member": "TaO(NH2) (X = NH2, amido)", "note": "In ωB97M-V, TaO(NH2) is a mixture of spins (⟨S²⟩ is 0.21, against 0.00 for a pure singlet), and no energy is corrected for that.", "BEB on Hartree–Fock's levels": 8.98, "BEB on G₀W₀'s levels": 10.1}, {"member": "TaO(OH) (X = OH, hydroxo)", "note": "In ωB97M-V, TaO(OH) is a mixture of spins (⟨S²⟩ is 0.28, against 0.00 for a pure singlet), and no energy is corrected for that.", "BEB on Hartree–Fock's levels": 7.95, "BEB on G₀W₀'s levels": 8.99}, {"member": "TaO(OMe) (X = OMe, methoxo)", "note": "In ωB97M-V, TaO(OMe) is a mixture of spins (⟨S²⟩ is 0.18, against 0.00 for a pure singlet), and no energy is corrected for that.", "BEB on Hartree–Fock's levels": 10.4, "BEB on G₀W₀'s levels": 11.8}], "agreement": {"BEB on G₀W₀'s levels against BEB on Hartree–Fock's levels": {"on_each_member's_sign": {"agree": 9, "disagree": 0}, "on_each_pair's_order": {"agree": 35, "disagree": 0, "too_close_to_tell": 1}, "mean_difference": 1.09, "mean_absolute_difference_as_percent_of_the_mean_size": 12.1, "mean_absolute_difference_in_changes_between_members_as_percent_of_their_mean_size": 13.0}}}, {"quantity": "the mean static electronic polarisability, in Å³", "methods_and_checks": ["ωB97M-V without its VV10 term, in PySCF, with all electrons in x2c-TZVPPall and diffuse functions. The polarisability is the electronic part alone, from the dipole in small static fields. The check that follows covers only the members that are marked as within it. On 16 measured polarisabilities (of hydrides, halides, three metallocenes and OsO4), ωB97M-V is off by a mean of 0.31 Å³ (3.6%), which passes the limit of 6% that was set beforehand, as do its trends."], "members": [{"member": "Ta(O)H (X = H)", "note": "The singlet of Ta(O)H lies too close to its triplet to be sure of its spin.", "ωB97M-V": 9.81}, {"member": "Ta(O)Me (X = Me)", "note": "In ωB97M-V, Ta(O)Me is a mixture of spins (⟨S²⟩ is 0.50, against 0.00 for a pure singlet), and no energy is corrected for that.", "ωB97M-V": 11.8}, {"member": "TaOF (X = F)", "note": "In ωB97M-V, TaOF is a mixture of spins (⟨S²⟩ is 0.41, against 0.00 for a pure singlet), and no energy is corrected for that.", "ωB97M-V": 9.05}, {"member": "TaOCl (X = Cl)", "note": "The methods disagree on the spin of TaOCl: the triplet is lower in PBE0-D3(BJ), by up to 0.03 eV. The relaxed TaOCl is taken as the singlet in every method. In ωB97M-V, TaOCl is a mixture of spins (⟨S²⟩ is 0.64, against 0.00 for a pure singlet), and no energy is corrected for that. Its own record has more doubts.", "ωB97M-V": 10.9}, {"member": "TaOBr (X = Br)", "note": "The methods disagree on the spin of TaOBr: the singlet is lower in ωB97M-V, by up to 0.04 eV. The relaxed TaOBr is taken as the triplet in every method.", "ωB97M-V": 11.9}, {"member": "TaOI (X = I)", "note": "The singlet of TaOI lies too close to its triplet to be sure of its spin.", "ωB97M-V": 14.0}, {"member": "TaO(NH2) (X = NH2, amido)", "note": "In ωB97M-V, TaO(NH2) is a mixture of spins (⟨S²⟩ is 0.21, against 0.00 for a pure singlet), and no energy is corrected for that.", "ωB97M-V": 11.8}, {"member": "TaO(OH) (X = OH, hydroxo)", "note": "In ωB97M-V, TaO(OH) is a mixture of spins (⟨S²⟩ is 0.28, against 0.00 for a pure singlet), and no energy is corrected for that.", "ωB97M-V": 10.2}, {"member": "TaO(OMe) (X = OMe, methoxo)", "note": "In ωB97M-V, TaO(OMe) is a mixture of spins (⟨S²⟩ is 0.18, against 0.00 for a pure singlet), and no energy is corrected for that.", "ωB97M-V": 12.6}]}]}